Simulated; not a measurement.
{"formula": "ScNi6Al6", "space_group": "Immm", "property": "magnetic moments under pressure", "method": {"name": "r²SCAN, from cells of slightly less and more volume with the shape and atoms relaxed, at 0 K", "program": "dft", "known_error": "In our tests of r²SCAN on three strongly magnetic metals, the net moment's fall with pressure was within 12% of the measured one in two of them, but three times too small in YFe₂, and in 29 crystals whose d ln m/d ln V was 1 or more, another meta-GGA found no magnetic order in half, and typically differed by a factor of two in the rest."}, "caution": "The crystal's structure or ground state is in some doubt; see the notes after the results.", "structure": {"cell": {"a": 4.867, "b": 8.175, "c": 8.463}, "sites": [["Sc", "2a", 0, 0, 0], ["Ni", "4h", 0, 0.2659, 0.5], ["Ni", "8k", 0.25, 0.25, 0.25], ["Al", "4g", 0, 0.3366, 0], ["Al", "4i", 0, 0, 0.3446], ["Al", "4j", 0.5, 0, 0.1869]], "relaxed_in": "r²SCAN", "starting_structure": "a calculated one from the Alexandria database"}, "values": {"log_moment_slope_with_log_volume": 5.8, "hydrostatic_bulk_modulus_GPa": 156}, "ground_state": {"method": "r²SCAN", "program": "dft", "energy_above_hull_meV_per_atom": 61, "magnetic_order": "ferromagnetic", "kind_of_order_is_decided_in_this_method": false}, "notes_on_the_results": {"notes": ["With 2% less and more volume (steps of 0.02 in ln V), and the shape and atoms relaxed, in the same magnetic order, the pressure changes by +3.27 and −2.99 GPa, which is a bulk modulus of 156 GPa. Each 1% of volume changes a by 0.35%, b by 0.31% and c by 0.34%.", "The integral of the spin density's size, which is 0.05 μB per atom, changes by −11.51% when squeezed and by +11.70% when stretched, so d ln m/d ln V is 5.80. The net moment changes by −0.052 and +0.053 μB per formula unit.", "The remaining notes are on the crystal's structure and ground state.", "The magnetic order is undecided, since the lowest states are too close to rank with confidence. DFT often gives a metal weak moments that the real one lacks, so this one's may not be real."]}, "run_times": {"this_property": ["r²SCAN relaxation in a fixed cell, 6 runs (13 atoms, 540 k-points, spin-polarised): from 23 s (2 steps) to 1.9 min (3 steps) on 16 vCPUs (Intel Xeon), summing to 5.1 min."]}}